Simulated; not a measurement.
{"formula": "SrCuScTe3", "space_group": "P2_1/m", "property": "band gap under pressure", "method": {"name": "r²SCAN+rVV10, from cells of slightly less and more volume with the shape and atoms relaxed, at 0 K", "program": "dft", "known_error": "In our tests of r²SCAN on nine mostly stiff crystals without moments, the gap's dE/d ln V was on average 1.0 eV from the measured one and its dE/dP 7 meV per GPa, though a soft crystal's error per GPa can be many times that."}, "notes": ["The slopes leave out spin–orbit coupling, which can change them.", "The remaining notes are on the crystal's structure and ground state.", "r²SCAN+rVV10 puts Cu's and Ag's filled d levels too high, so such a compound's gap is typically 0.6 to 1.1 eV too narrow, and can close."], "caution": "Some of these results are doubtful; see the notes after them.", "structure": {"cell": {"a": 8.758, "b": 4.228, "c": 9.544, "beta": 104.71}, "sites": [["Sr", "2e", 0.1927, 0.25, 0.2511], ["Cu", "2e", 0.0728, 0.25, 0.5781], ["Sc", "2e", 0.6751, 0.25, 0.1606], ["Te", "2e", 0.1039, 0.25, 0.8647], ["Te", "2e", 0.5575, 0.25, 0.8408], ["Te", "2e", 0.7626, 0.25, 0.472]], "relaxed_in": "r²SCAN+rVV10", "starting_structure": "a calculated one from the Alexandria database"}, "values": {"gap_slope_with_pressure_meV_per_GPa": -20.7, "gap_slope_with_log_volume_eV": 0.9, "least_direct_gap_slope_with_log_volume_eV": 0.9, "hydrostatic_bulk_modulus_GPa": 43.2}, "ground_state": {"method": "r²SCAN+rVV10", "program": "dft", "energy_above_hull_meV_per_atom": 0, "band_gap_eV": 0.36, "band_gap_with_spin_orbit_eV": 0.26, "magnetic_order": "none"}, "notes_on_the_results": {"notes": ["With 1% less and more volume (steps of 0.01 in ln V), and the shape and atoms relaxed, the pressure changes by +0.44 and −0.42 GPa, which is a bulk modulus of 43.2 GPa. Each 1% of volume changes a by 0.50%, b by 0.23% and c by 0.27%, and the angles too.", "The r²SCAN+rVV10 gap changes by −9 meV when squeezed and by +9 meV when stretched, so dE/d ln V is 0.90 eV and dE/dP is −20.7 meV per GPa.", "The gap stays direct, so the least direct gap has nearly the same slope.", "A slope of under 1 eV in the volume is within the method's error, so even its sign is unsure."]}, "run_times": {"this_property": ["r²SCAN+rVV10 relaxation in a fixed cell, 9 runs (12 atoms, 120 k-points): from 15 s (1 step) to 30 s (5 steps) on 16 vCPUs (AMD EPYC), summing to 3.4 min.", "r²SCAN+rVV10 single point with band energies, 3 runs (12 atoms, 72 k-points, bands at 45 k-points): 11 to 12 s each on 16 vCPUs (AMD EPYC), summing to 35 s.", "Together these used 63 vCPU-minutes."]}}